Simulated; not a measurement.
{"film": "amorphous Ga₂O₃", "defect": "one added H", "method": "Plane-wave PAW DFT in VASP 6.6.1, with the potentials In_d, Ga_d_GW, Zn, O and H, at 450 eV, in a periodic amorphous cell of about 72 metal atoms, made self-consistent at the one k-point (¼, ¼, ¼). Each run begins with a rough one in PBEsol, which in a charged cell gives a BRMIX warning, as it starts from neutral atoms. Every run is a single point at a structure that r²SCAN relaxed in our DFT code, in a cell that a learned potential had quenched. A defect's structure is a minimum from a search about one site. It needn't be the lowest there, nor its charge the stable one. The cell has one defect for about 100 O, and a uniform background cancels any charge. Its O are matched to the perfect film's by the least movement, which also names any vacant site, and a distance from the defect is from the nearest of that site and its H. The O K edge is the absorption of X-rays by one O's 1s electron, in the dipole approximation, as the mean of three polarisations. The cell is made self-consistent, without spin, with a whole 1s electron or half of one taken from that O and from the cell, in the meta-GGA r²SCAN or LAK. With that density held, the empty levels are found at four special k-points. A line's energy is its level, plus the cost in total energy of the whole hole in the same functional, plus one constant for each method, which puts crystalline ZnO's highest peak at 537.6 eV, the median of seven published spectra, which span 1.1 eV. Lines are Gaussians, 1 eV wide at half height, and there are no vibrations or excitations of a second electron. Everything is for 528 to 548 eV. The edge is where the cross-section first reaches 0.25 Mb, the mean energy is weighted by it, and a peak is a maximum that stands out by 3% of the highest. An initial-state shift is the depth of r²SCAN's 1s level with no hole, less the mean in the perfect cell. For that, the levels of the half of the atoms that lie furthest from the defect are aligned with the perfect cell's. The O is the hydroxyl's, or at a vacancy the one within 4 Å whose level the vacancy changes most, up or down. It's compared with the O at the same site of the perfect film. A film's spectrum would be the mean over all its O. The initial-state shifts aren't corrected for the charged defect's periodic images or background. In, Ga and Zn count as bonded to O within 2.65, 2.35 and 2.5 Å, and to H within 2.45, 2.2 and 2.25, and H to O within 1.3.", "film's_making": "The film is modelled by 8 cubic, periodic and stoichiometric cells of 180 atoms, with no surface and no hydrogen of their own. A learned potential cooled each from a melt, at 10 K/ps from 1,900 to 700 K, at no pressure. r²SCAN relaxed the cells to zero pressure, though a cube keeps a shear stress of about 1 GPa, and aged them: it put a vacancy (neutral, and +2) or a proton at each O, or a hydride beside each metal atom, relaxed, undid that and relaxed again, and kept any form that was over 0.04 eV lower with no O–O or metal–metal bond. A wider search can still find lower ones. A sputtered or ALD film isn't made so, and its structure may differ.", "known_errors": "At three sites in r²SCAN with a whole hole, a 3×3×3 mesh in place of the four k-points changed the cross-section by 1% on average, and moved the edge and peaks by at most 0.1 eV, though a faint peak can come or go. No larger cell was tried, and no second code has repeated a spectrum.", "lab_check": "Six measured peaks of crystalline β-Ga₂O₃, In₂O₃ and Mg(OH)₂ were compared with our nearest ones. On the scale that we had fixed beforehand, from the highest peaks of ZnO and MgO, r²SCAN's with a whole hole were 1.0 eV off on average, or 30% of the peaks' spacing, which misses our bar of 15%. That matched different peaks of MgO, so after seeing the spectra we set the scale here on ZnO alone. On it the miss is 0.5 eV (15%) with a whole hole in either functional, which is no fresh test. Half a hole does as well on the oxides, but gives no separate first peak in the hydroxide. The heights weren't checked, and we found no measured spectrum of a film like these or of a defect.", "series": "O K edges: added H atoms in amorphous Ga₂O₃", "cell": {"name": "cell 3, site 148", "atoms_with_no_defect": "Ga72 O108", "side_Å": 12.74, "film's_density_g/cm³": 5.26}, "charge": "+1", "hydrogen_is": "a hydroxyl", "atoms_within_4_Å_of_the_defect_or_described_below,_by_their_numbers_in_this_cell,_xyz_in_Å": "H 180: 0.00 0.00 0.00; O 139: -0.79 -0.53 -0.27; O 125: 1.26 1.32 0.60; Ga 59: -1.20 -1.77 1.08; Ga 56: -2.25 0.67 -0.87; O 114: -1.70 1.99 0.34; O 118: -0.17 -1.10 2.44; Ga 45: 0.08 2.67 0.30; O 148: 0.01 2.37 -1.72; O 77: 0.86 -0.52 -2.81; Ga 63: 1.52 -0.53 2.64; O 142: -1.78 0.31 -2.68; Ga 4: 1.04 1.28 -2.83; Ga 8: -0.92 -1.38 -2.97; O 111: 2.57 -1.70 1.61; O 135: -0.05 -2.79 -2.15; O 160: 3.54 0.20 -0.38; O 127: -3.47 -0.72 -0.43; Ga 10: 2.90 1.95 1.13; O 137: -1.55 -3.32 0.26; Ga 62: 3.41 -1.55 -0.04; Ga 68: 1.78 -2.16 -2.49; O 134: -1.33 1.24 3.32; O 171: 2.37 -2.83 -0.88; O 163: 1.64 1.27 3.20; O 76: -2.62 -1.69 2.29; Ga 52: -2.45 2.31 2.13", "about_this_form": ["The film doesn't go back once this defect is undone, so its changes include a lasting rearrangement."], "O": "atom 139", "is": "a hydroxyl's O", "neighbours_(and_how_many_O_each_metal_has)": "Ga at 1.88 Å (4 O), Ga at 1.99 Å (5 O); H at 0.983 Å", "from_the_defect_Å": 0.98, "in_the_perfect_film": "Ga at 1.82 Å (4 O), Ga at 1.90 Å (5 O), Ga at 1.97 Å (5 O)", "moved_from_there_Å": 0.83, "initial-state_shift_in_r²SCAN_eV": 0.69, "of_which_the_change_from_the_perfect_film_eV": 0.95, "absorption_in_the_perfect_film": {"cross-section_in_Mb_at_every_0.5_eV_from_528_eV": {"r²SCAN, whole hole": "0.00 0.00 0.00 0.00 0.00 0.00 0.00 0.02 0.06 0.18 0.41 0.71 0.90 0.99 1.04 0.86 0.67 0.67 0.72 0.77 0.84 0.90 0.83 0.76 0.71 0.67 0.76 0.82 0.72 0.54 0.46 0.42 0.35 0.28 0.25 0.26 0.28 0.29 0.28 0.28 0.30", "r²SCAN, half a hole": "0.00 0.00 0.00 0.00 0.00 0.00 0.01 0.03 0.07 0.16 0.32 0.53 0.71 0.95 1.02 0.86 0.73 0.70 0.74 0.81 0.93 0.98 0.96 0.97 0.89 0.89 1.01 1.07 0.91 0.77 0.71 0.61 0.48 0.38 0.33 0.34 0.35 0.32 0.31 0.32 0.34", "LAK, whole hole": "0.00 0.00 0.00 0.00 0.00 0.00 0.00 0.02 0.08 0.21 0.43 0.71 0.87 0.99 1.06 0.82 0.62 0.64 0.71 0.76 0.83 0.86 0.77 0.71 0.66 0.63 0.71 0.78 0.71 0.55 0.46 0.42 0.35 0.28 0.25 0.26 0.27 0.28 0.27 0.27 0.29"}, "peaks_in_eV_(and_Mb)": {"r²SCAN, whole hole": "534.9 (1.05), 538.5 (0.90), 541.5 (0.82)", "r²SCAN, half a hole": "534.8 (1.03), 538.4 (0.98), 541.4 (1.08)", "LAK, whole hole": "534.9 (1.07), 538.4 (0.87), 541.5 (0.78)"}, "edge_eV": {"r²SCAN, whole hole": 532.68, "r²SCAN, half a hole": 532.81, "LAK, whole hole": 532.61}, "mean_energy_eV": {"r²SCAN, whole hole": 538.91, "r²SCAN, half a hole": 539.43, "LAK, whole hole": 538.87}}, "absorption_with_the_defect": {"cross-section_in_Mb_at_every_0.5_eV_from_528_eV": {"r²SCAN, whole hole": "0.00 0.00 0.00 0.00 0.00 0.00 0.00 0.00 0.00 0.00 0.01 0.06 0.18 0.40 0.65 0.86 1.17 1.53 1.38 0.98 0.84 0.94 1.02 0.93 0.85 0.80 0.75 0.75 0.82 0.84 0.68 0.50 0.43 0.39 0.33 0.28 0.25 0.27 0.31 0.35 0.37", "r²SCAN, half a hole": "0.00 0.00 0.00 0.00 0.00 0.00 0.00 0.00 0.00 0.01 0.02 0.06 0.14 0.28 0.46 0.62 0.79 0.92 0.94 0.85 0.85 0.97 1.03 1.05 1.13 1.12 1.01 1.01 1.18 1.27 1.04 0.80 0.71 0.59 0.43 0.34 0.34 0.36 0.39 0.41 0.43", "LAK, whole hole": "0.00 0.00 0.00 0.00 0.00 0.00 0.00 0.00 0.00 0.00 0.01 0.06 0.17 0.37 0.61 0.86 1.22 1.59 1.40 0.95 0.78 0.88 0.98 0.91 0.83 0.77 0.72 0.71 0.75 0.80 0.70 0.52 0.43 0.40 0.35 0.29 0.26 0.27 0.30 0.34 0.36"}, "peaks_in_eV_(and_Mb)": {"r²SCAN, whole hole": "536.6 (1.55), 538.9 (1.02), 542.3 (0.85)", "r²SCAN, half a hole": "536.8 (0.95), 540.2 (1.15), 542.4 (1.28)", "LAK, whole hole": "536.6 (1.60), 539.0 (0.98), 542.5 (0.80)"}, "edge_eV": {"r²SCAN, whole hole": 534.18, "r²SCAN, half a hole": 534.42, "LAK, whole hole": 534.21}, "mean_energy_eV": {"r²SCAN, whole hole": 539.7, "r²SCAN, half a hole": 540.57, "LAK, whole hole": 539.7}}, "change_from_the_perfect_film_eV": {"edge": {"r²SCAN, whole hole": 1.5, "r²SCAN, half a hole": 1.61, "LAK, whole hole": 1.6}, "mean energy": {"r²SCAN, whole hole": 0.8, "r²SCAN, half a hole": 1.14, "LAK, whole hole": 0.83}}, "run_times": ["r²SCAN ground state, with core levels and field gradients, in VASP, 2 runs (180 to 181 atoms): 475 to 698 s each on 16 vCPUs (AMD EPYC, Intel Xeon).", "r²SCAN single point with a core hole, and its absorption at that density, in VASP, 2 runs (180 to 181 atoms): 1,777 to 1,907 s each on 16 vCPUs (AMD EPYC, Intel Xeon).", "r²SCAN single point with half a core hole, and its absorption at that density, in VASP, 2 runs (180 to 181 atoms): 1,483 to 1,921 s each on 16 vCPUs (AMD EPYC, Intel Xeon).", "LAK single point with a core hole, and its absorption at that density, in VASP, 2 runs (180 to 181 atoms): 2,257 to 2,612 s each on 16 vCPUs (AMD EPYC).", "LAK ground state, with core levels and field gradients, in VASP, 2 runs (180 to 181 atoms): 609 to 823 s each on 16 vCPUs (Intel Xeon)."]}